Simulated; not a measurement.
{"formula": "SnGe3O8", "space_group": "Immm", "property": "point defect", "of": {"defect": "Sn on Ge's site", "site": ["Ge", "4f", 0.2527, 0.5, 0]}, "method": {"name": "HSE06 supercell at one k-point, with the atoms relaxed from where r²SCAN left them after a search in PBEsol, and corrected for its size, with r²SCAN's changes of energy in a larger supercell of 252 atoms", "program": "VASP 6.6.1, with our DFT code for the band gap and the permittivities, and pydefect 0.10.1 for the correction", "known_error": "This sort of defect wasn't checked systematically, but donors' levels deeper than 0.1 eV were 0.3 eV from measured ones on average, and anion vacancies' 0.5 eV; those tests had no larger supercell and no relaxation in the hybrid."}, "notes": ["An electron that might trap itself beside it wasn't sought. Only the nearest neighbours are listed, so longer bonds may be left out. An element's sites are numbered in the order in which the structure lists them.", "The remaining notes are on the crystal's structure and ground state.", "The gap of an oxide of Zn, Cd, In or tetravalent Sn in r²SCAN is often half the real one."], "caution": "Some of these results are doubtful; see the notes after them.", "structure": {"cell": {"a": 5.914, "b": 6.322, "c": 6.424}, "sites": [["Sn", "2a", 0, 0, 0], ["Ge", "2b", 0, 0.5, 0.5], ["Ge", "4f", 0.2527, 0.5, 0], ["O", "4i", 0, 0, 0.3144], ["O", "4j", 0.5, 0, 0.3107], ["O", "8n", 0.2667, 0.1998, 0]], "relaxed_in": "r²SCAN", "starting_structure": "an ordered model of a disordered alloy, made by putting other elements into a structure from the Materials Project or the Crystallography Open Database and relaxing it with the learned potential PET-OMat"}, "values": {"host_band_gap_eV": 3.3, "stable_charges": [0], "further_charges_may_be_stable": true, "transition_levels": []}, "ground_state": {"method": "r²SCAN", "program": "our DFT code", "energy_above_hull_meV_per_atom": 42, "magnetic_order": "none"}, "notes_on_the_results": {"notes": ["Charges from +2 to −2 were calculated, in a supercell of 96 atoms whose images lie 10.8 Å apart. There, at one mean-value k-point, away from Γ, VASP relaxed 41 defect structures with PBEsol, and then, with r²SCAN, the best at each charge that the defect held. A relaxation stops, often at its first step in the second functional, once it is predicted to gain under 4 meV more in the first or 8 meV in the second, and that gain is counted. One that runs out of steps may have up to 50 meV left. The size correction (after Kumagai and Oba) uses a static permittivity of 10.8 to 19.6 by axis. Each of two sites of Ge had its own search through the charges. The numbers here are for the site Ge2, on which the defect costs least in r²SCAN, to within 0.1 eV, in mid-gap.", "VASP then relaxed the perfect cell and three of the defect's structures in HSE06, on the same lattice. The perfect cell's atoms hardly moved. The valence-band top is the perfect cell's highest level, moved by r²SCAN's step from its k-point to the true top. The gap of 3.30 eV is HSE06's by our DFT code on r²SCAN's structure, plus the 0.02 eV by which relaxing widened it at the cell's k-point. These values leave out spin–orbit coupling, which hardly changes the ground state's gap.", "The study in r²SCAN has these doubts. A hole traps itself beside it by 0.11 eV, and in the perfect crystal by 0.21 eV, so the defect hardly binds it, and the energy and levels at a charge of +1 aren't counted. The hybrid started only from its structures, so a level beside a charge of +1 isn't settled here either.", "With r²SCAN, VASP also relaxed the states that are stable or nearly so in a larger supercell, of 252 atoms whose images lie 14.1 Å apart, and corrected them likewise. That changed their energies by −0.05 eV at +1 and −0.04 eV at 0. HSE06 wasn't run in that cell, and its energies at those charges are given the same changes.", "The defect is neutral at every Fermi level, with no level found in the gap. No positive state was found to be stable in the gap (though the crossing (+1/0) lies only 0.18 eV inside the valence band). No negative state was found to be stable in the gap.", "Counting from the valence-band top, the study from r²SCAN's energies, in HSE06's gap of 3.28 eV on r²SCAN's structure, has (+1/0) at 0.11 eV. That study's energy at a charge of +1 isn't plain r²SCAN's, whose self-interaction tends to spread a carrier. The trapped hole's energy is taken from its orbital, as calculated in the same structure without that carrier. Not all of that study's levels are settled.", "At a charge of 0, it has 6 O at 2.00 to 2.04 Å, where Ge had 6 O at 1.88 to 1.93 Å.", "The defect's own relaxation in HSE06 gained 0.06 eV at +2, 0.04 eV at +1 and 0.01 eV at 0.", "The levels on the other site are only for information, and are from r²SCAN's energies in the first supercell, counted from HSE06's valence-band top. On Ge1 it costs 0.01 eV more in mid-gap, and has no level in the gap.", "HSE06 often makes so wide a gap too narrow, by a few tenths of an eV or, in the widest, by over 2 eV, so levels may lie further from one edge or both than is given, and one just inside the true gap may be missed."]}, "run_times": {"this_property": ["Our DFT code, r²SCAN single point (12 atoms, 72 k-points): 5 s on 4 vCPUs (Intel Xeon 6975P-C).", "Our DFT code, HSE06 single point (12 atoms, 108 k-points): 17 s on 16 vCPUs (AMD EPYC).", "Our DFT code, r²SCAN single point with band energies (12 atoms, 192 k-points, bands at 4 k-points): 6 s on 4 vCPUs (AMD EPYC 9R45).", "Our DFT code, r²SCAN DFPT Γ-point phonons, permittivity and Born charges with their ground state (12 atoms, 5×5×5 k-mesh, further k-points of its own for the field's response): 95 s on 4 vCPUs (Intel Xeon 6975P-C).", "pydefect, finite-size charge corrections, 52 runs: 2 to 5 s each on 4 vCPUs (AMD EPYC), summing to 2.3 min.", "Its runs, timed or not, include those on the perfect crystal, and the semilocal search for the defect's structures."]}}